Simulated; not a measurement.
{"formula": "La4Au", "space_group": "I4/m", "property": "magnetic ground state among collinear orders", "method": {"name": "r²SCAN", "program": "dft", "known_error": "On metals with no moment on V to Ni or in an f shell in our tests, it told rightly whether a magnet has a net moment or is an antiferromagnet in 4 of 7, gave moments to 7 of 18 that have no magnetic order, and made weak magnets' moments several times too large. Its competing phases and elements may have used any of our builds. Put on one zero, their energies agreed within 0.13 meV per atom in nine of ten, but about one magnetic run in fifty ended in another state."}, "notes": ["The moments are spins alone, and a site's is that within a sphere whose radius is about 0.4 of its atom's shortest bond.", "The values leave out spin–orbit coupling."], "caution": "Some of these results are doubtful; see the notes after them.", "values": {"magnetic_order": "antiferromagnetic", "kind_of_order_is_decided_in_this_method": true, "net_moment_μB_per_formula_unit": 0.0, "site_moments_μB": {"La": [0.1, -0.1]}, "list_of_orders": [{"order": "the ground state's order", "energy_meV_per_magnetic_atom": -8.0}, {"order": "no moments", "energy_meV_per_magnetic_atom": 0}]}, "structure": {"cell": {"a": 9.401, "c": 3.848}, "sites": [["La", "8h", 0.2355, 0.4241, 0], ["Au", "2a", 0, 0, 0]], "relaxed_in": "r²SCAN", "starting_structure": "a calculated one from the Alexandria database"}, "ground_state": {"method": "r²SCAN", "program": "dft", "energy_above_hull_meV_per_atom": 32}, "notes_on_the_results": {"notes": ["By their coarse meshes of k-points, the list's energies can be several meV off.", "Spins are opposed in all of the La–La pairs at 3.66 Å and in 2/3 at 3.81 Å. The spins form (110) layers 1.0 to 2.5 Å apart, two up and two down. Only some starts reach its moments, and DFT often gives such a metal moments that the real one lacks, so this one's may not be real.", "This is the lowest state found from eight collinear starts. The list's distances and energies, per La, are from rougher runs with fewer k-points, on the structure relaxed from parallel spins. With the two compared states relaxed and with the full k-points, this state lies 9.6 meV per La below the state without moments."]}}